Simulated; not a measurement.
{"formula": "BaSi0.625Ge0.375O3", "space_group": "P2_12_12_1", "property": "random alloy", "of": {"alloy": "BaSi1-xGexO3", "x": 0.375}, "method": {"name": "r²SCAN on a special quasirandom cell of 120 atoms, at 0 K and without the entropy of mixing; the gap is HSE06's without spin–orbit coupling, self-consistent on one k-point, plus what a dense mesh adds in the end members, and with degenerate band edges averaged", "program": "The DFT code, and icet 4.0 for the arrangement", "known_error": "In our tests on crystals other than halides to which it gave 4 to 6 eV, HSE06 missed 14 measured band gaps by 0.4 eV on average, nearly always too narrow, and 28 edges of absorption by as much, either way; in 15 alloys, mostly of tetrahedral semiconductors, its bowing was 0.2 eV off on average."}, "notes": ["The distances are means over each shared site's 4 nearest atoms.", "Coordinates of k are in the reciprocal axes of the conventional cell."], "structure": {"cell": {"a": 4.608, "b": 5.661, "c": 12.622}, "sites": [["Ba", "4a", 0.2268, 0.1859, 0.1417], [{"Si": 0.625, "Ge": 0.375}, "4a", 0.175, 0.8029, 0.9257], ["O", "4a", 0.1892, 0.2817, 0.5464], ["O", "4a", 0.2389, 0.0858, 0.9066], ["O", "4a", 0.2447, 0.6143, 0.8299]], "relaxed_in": "r²SCAN", "starting_structure": "one between the relaxed BaSiO3 and BaGeO3, both begun in the structure of BaSiO3, which is a calculated one from the Materials Project"}, "values": {"band_gap_eV": 5.87, "band_gap_with_spin_orbit_eV": 5.87, "gap_type": "indirect", "valence_top_at": "near k = (0.4, 0, 0.11)", "conduction_bottom_at": "Γ", "least_direct_gap_eV": 6.04, "bowing_at_this_x_eV": 0.8, "end_members_gaps_in_this_structure_eV": {"BaSiO3": 6.38, "BaGeO3": 5.49}, "mixing_energy_meV_per_atom": 3.0, "interaction_parameter_eV_per_shared_site": 0.064, "formation_energy_eV_per_atom": -2.947, "density_g_per_cm3": 4.64, "volume_Å3_per_atom": 16.46, "volume_above_vegards_law_percent": 0.1, "mean_nearest_neighbour_distances_Å": {"Si–O": 1.64, "Ge–O": 1.76}}, "ground_state": {"method": "r²SCAN", "program": "dft", "energy_above_hull_meV_per_atom": 18}, "notes_on_the_results": {"notes": ["Among measured and predicted phases the hull is of BaSiO3 (C2/c) and BaGeO3 (C2/c), and lies 15 meV per atom below the end members in this structure, from which the mixing energy is taken.", "The structure is the supercell's average, in BaSiO3's symmetry, and the atoms lie up to 0.19 Å from its sites. A learned potential took the relaxation's first steps, and DFT finished it.", "The formation energy is relative to bcc Ba, diamond Si, diamond Ge and O₂ molecules."]}, "run_times": {"this_property": ["r²SCAN single point, 2 runs (20 atoms): 29 s (32 k-points, spin-polarised) and 34 s (120 k-points) on 4 vCPUs (Intel Xeon 6975P-C).", "r²SCAN relaxation (20 atoms, 32 k-points, 6 steps): 26 s on 4 vCPUs (Intel Xeon 6975P-C).", "r²SCAN single point with band energies, 2 runs (20 atoms, 32 k-points): 12 s (bands at 10 k-points) and 47 s (bands at 73 k-points) on 4 vCPUs.", "The learned potential PET-MAD, first guess at the structure, which DFT may not use (20 atoms): 20 s on 4 vCPUs (AMD EPYC).", "r²SCAN single point, 5 runs (20 atoms): from 20 s to 31 s (both of those: 24 k-points, spin-polarised) on 4 vCPUs (AMD EPYC), summing to 2.0 min.", "r²SCAN relaxation, 2 runs (20 atoms, 24 k-points): 26 s (4 steps) and 29 s (6 steps) on 4 vCPUs (AMD EPYC).", "r²SCAN relaxation (120 atoms, 2×2×2 k-mesh, 6 steps): 98 s on 16 vCPUs (AMD EPYC).", "r²SCAN single point with band energies, 2 runs: 20 s (20 atoms, 24 k-points, bands at 72 k-points) and 37 s (120 atoms, 1 k-point, bands at 5 k-points) on 16 vCPUs (AMD EPYC).", "r²SCAN single point with band energies, 4 runs (20 atoms): from 9 s (6 k-points, bands at 4 k-points) to 30 s (24 k-points, bands at 19 k-points) on 4 vCPUs (AMD EPYC), summing to 76 s.", "The learned potential PET-MAD, relaxations of the shaken end members, with the choice of their supercell (120 atoms): 1.8 min on 4 vCPUs (AMD EPYC).", "HSE06 single point with band energies, 4 runs (20 atoms, bands at 4 k-points): from 18 s (18 k-points) to 28 s (6 k-points) on 16 vCPUs (AMD EPYC), summing to 95 s.", "icet and the learned potential PET-MAD, search for a special quasirandom structure, and its relaxation to start DFT from (120 atoms): 83 s on 4 vCPUs (AMD EPYC).", "r²SCAN+SOC single point with band energies (20 atoms, 6 k-points, bands at 4 k-points): 37 s on 4 vCPUs (AMD EPYC).", "r²SCAN+SOC single point with band energies (20 atoms, 6 k-points, bands at 4 k-points): 16 s on 16 vCPUs (AMD EPYC).", "HSE06 single point with unfolded bands (120 atoms, 1 k-point, bands at 4 k-points): 58 min on 16 vCPUs (AMD EPYC).", "Together these used 17 vCPU-hours.", "Its runs, timed or not, include those on its pure end members."]}}